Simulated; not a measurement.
{"formula": "C17H10AgF5N4O2", "space_group": "P-1", "property": "point defect", "of": {"defect": "S on F's site", "site": ["F", "2i", 0.3918, 0.665, 0.1962]}, "method": {"name": "DD-RSH-CAM supercell at one k-point, with the atoms held where r²SCAN+rVV10 left them after a search in PBEsol, and corrected for its size", "program": "VASP 6.6.1, with our DFT code for the band gap and the permittivities, and pydefect 0.10.1 for the correction", "known_error": "Four deep acceptors' levels were 0.4 to 1.2 eV deeper than measured."}, "notes": ["Charges from +1 to −1 were calculated, in a supercell of 156 atoms whose images lie 10.8 Å apart. There, at one mean-value k-point, away from Γ, VASP relaxed eleven defect structures with PBEsol, and then, with r²SCAN+rVV10, the best at each charge that the defect held. A relaxation stops, often at its first step in the second functional, once it is predicted to gain under 4 meV more in the first or 8 meV in the second, and that gain is counted. One that runs out of steps may have up to 50 meV left. The size correction (after Kumagai and Oba) uses a static permittivity of 3.1 to 4.7 by axis. Of three sites it is on the one that is lowest at a charge of −1, by 0.05 and 0.27 eV in PBEsol. Its other charges were started only there, and on another site its levels may differ. Of the five sites that F has, only three were calculated.", "Only the nearest neighbours are listed, so longer bonds may be left out.", "The remaining notes are on the crystal's structure and ground state.", "r²SCAN+rVV10 puts Cu's and Ag's filled d levels too high, so such a compound's gap is typically 0.6 to 1.1 eV too narrow, and can close."], "caution": "Some of these results are doubtful; see the notes after them.", "values": {"host_band_gap_eV": 4.59, "stable_charges": [1, 0, -1], "transition_levels": [{"charges": "+1/0", "above_valence_band_eV": 1.76, "below_conduction_band_eV": 2.83}, {"charges": "0/-1", "above_valence_band_eV": 2.84, "below_conduction_band_eV": 1.76}]}, "structure": {"cell": {"a": 5.419, "b": 10.325, "c": 14.999, "alpha": 73.44, "beta": 87.53, "gamma": 83.77}, "sites": [["Ag", "2i", 0.1696, 0.0417, 0.3881], ["C", "2i", 0.0252, 0.3615, 0.0094], ["C", "2i", 0.0862, 0.3774, 0.5635], ["C", "2i", 0.1164, 0.5436, 0.4143], ["C", "2i", 0.1485, 0.586, 0.9347], ["C", "2i", 0.1706, 0.446, 0.9452], ["C", "2i", 0.1985, 0.6913, 0.6297], ["C", "2i", 0.2061, 0.4204, 0.4769], ["C", "2i", 0.2249, 0.811, 0.8236], ["C", "2i", 0.2452, 0.7846, 0.1863], ["C", "2i", 0.2658, 0.8386, 0.2726], ["C", "2i", 0.3011, 0.6755, 0.8659], ["C", "2i", 0.3329, 0.884, 0.0961], ["C", "2i", 0.3813, 0.8855, 0.7575], ["C", "2i", 0.4024, 0.6062, 0.6146], ["C", "2i", 0.4236, 0.3395, 0.4525], ["C", "2i", 0.4633, 0.3718, 0.1621], ["C", "2i", 0.4715, 0.2004, 0.498], ["O", "2i", 0.08, 0.9152, 0.2852], ["O", "2i", 0.4632, 0.8029, 0.3149], ["N", "2i", 0.1585, 0.8212, 0.5805], ["N", "2i", 0.3246, 0.8751, 0.516], ["N", "2i", 0.3231, 0.298, 0.2274], ["N", "2i", 0.4028, 0.1686, 0.2685], ["H", "2i", 0.044, 0.2542, 0.0147], ["H", "2i", 0.0468, 0.8599, 0.8379], ["H", "2i", 0.0566, 0.6565, 0.6818], ["H", "2i", 0.157, 0.2856, 0.6151], ["H", "2i", 0.2029, 0.5757, 0.3463], ["H", "2i", 0.298, 0.4028, 0.9012], ["H", "2i", 0.3311, 0.9921, 0.7233], ["H", "2i", 0.3444, 0.1475, 0.5498], ["H", "2i", 0.3818, 0.4746, 0.1303], ["H", "2i", 0.4188, 0.4997, 0.6534], ["F", "2i", 0.0109, 0.7606, 0.173], ["F", "2i", 0.1768, 0.9978, 0.0734], ["F", "2i", 0.3426, 0.8285, 0.0251], ["F", "2i", 0.3918, 0.665, 0.1962], ["F", "2i", 0.4409, 0.0831, 0.8937]], "relaxed_in": "r²SCAN+rVV10", "starting_structure": "a measured one from the Crystallography Open Database"}, "ground_state": {"method": "r²SCAN+rVV10", "program": "our DFT code", "energy_above_hull_meV_per_atom": 345, "magnetic_order": "none"}, "notes_on_the_results": {"notes": ["VASP then ran DD-RSH-CAM on three of the defect's structures and on the perfect cell, with the atoms held. Those are the states that were stable in r²SCAN or might become so, and the hybrid hasn't tested any other charge. The valence-band top is the perfect cell's highest level, moved by r²SCAN's step from its k-point to the true top, and the gap of 4.6 eV is DD-RSH-CAM's by our DFT code. DD-RSH-CAM's share of exact exchange falls from 100% at short range to 32% at long range, which is the inverse of the crystal's electronic permittivity, and is half way between at 0.4 Å.", "As the Fermi level rises through the gap, the defect's charge goes from +1 to 0, then −1. (+1/0) lies 1.76 eV above the valence-band top and 2.83 eV below the conduction-band bottom. (0/−1) lies 2.84 eV above the valence-band top and 1.76 eV below the conduction-band bottom.", "Counting from the valence-band top, the study from r²SCAN+rVV10's energies, in HSE06's gap of 2.8 eV, has (+1/0) at 0.24 eV; (0/−1) at 1.76 eV. That puts (+1/0) 2.58 eV and (0/−1) 1.06 eV below HSE06's conduction-band bottom.", "At a charge of −1, it has 1 C at 1.76 Å, where F had 1 C at 1.37 Å, and lies 0.7 Å off the site, and 2 F atoms have moved 0.9 Å off their sites. At a charge of 0, with one unpaired electron and 73% of the atoms' spin on one S, it has 1 C at 1.72 Å, where F had 1 C at 1.37 Å, and lies 1.0 Å off the site, and 2 F atoms have moved 0.9 to 1.1 Å off their sites. At a charge of +1, it has 1 O at 1.74 Å and 1 C at 1.80 Å, where F had 1 C at 1.37 Å, and lies 0.8 Å off the site.", "At a charge of 0, DD-RSH-CAM leaves a force of 2.4 eV/Å, net of any in the perfect cell, on an atom, so that state might gain up to some tenths of an eV by relaxing.", "In the study in r²SCAN, the last hole at a charge of +1 is bound hardly more deeply, if at all, than one that traps itself in the perfect crystal, which gains 0.45 eV with its self-interaction avoided. So it may belong or pass to the host, and that charge may not be stable. In our tests on nine oxides of Zn, Cd or main-group metals, DD-RSH-CAM's gap was always wider than the measured one, by 0.7 eV on average. So this gap may be too wide, and levels may lie nearer one edge or both than is given.", "The remaining notes are on the crystal's structure and ground state.", "Its volume ends 7% smaller than in the measured structure from which it began. The calculation leaves out thermal and zero-point expansion."]}, "run_times": {"this_property": ["Our DFT code, r²SCAN DFPT permittivity and Born charges with their ground state (78 atoms, 24 k-points, further k-points of its own for the field's response): 4.4 min on 16 vCPUs (AMD EPYC).", "Our DFT code, RPA@r²SCAN dielectric matrix at one q-point with its ground state (78 atoms, 2 k-points, 3,336 empty bands, 100 eV screening cutoff): 8.2 min on 16 vCPUs (Intel Xeon).", "Our DFT code, DD-RSH-CAM single point (78 atoms, 8 k-points): 3.1 min on 32 vCPUs (AMD EPYC).", "Our DFT code, r²SCAN single point, 2 runs (78 atoms): 12 s (18 k-points) and 31 s (60 k-points) on 16 vCPUs (AMD EPYC).", "Our DFT code, r²SCAN single point with band energies, 3 runs (78 atoms): from 19 s (30 k-points, bands at 4 k-points) to 37 s (18 k-points, bands at 57 k-points) on 16 vCPUs, summing to 84 s.", "Our DFT code, HSE06 single point (78 atoms, 8 k-points): 3.4 min on 32 vCPUs (Intel Xeon).", "Our DFT code, r²SCAN DFPT Γ-point phonons, permittivity and Born charges with their ground state (78 atoms, 24 k-points, further k-points of its own for the field's response): 9.3 min on 16 vCPUs (AMD EPYC).", "pydefect, finite-size charge corrections, 12 runs: 2 to 3 s each on 4 vCPUs, summing to 27 s.", "Its runs, timed or not, include those on the perfect crystal, and the semilocal search for the defect's structures."]}}